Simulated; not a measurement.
{"formula": "Hf3Zr3FeSn2", "space_group": "P-62m", "property": "orbital make-up of the electronic states", "method": {"name": "r²SCAN, with Löwdin's projections of the states", "program": "our DFT code", "known_error": "In our tests on 61 crystals, our DFT code and VASP agreed within 0.05 eV on a centre and 1 point on a share nine times in ten, but another choice of orbitals often changes a share by 10 to 60% of itself, and typically moves a centre by 0.1 eV, or by 0.3 for an early metal's d and 0.7 for a metal's p."}, "notes": ["Our DFT code projects the states on free atoms' orbitals, made orthogonal by Löwdin's method, and our own script averages over energy, so counts and shares are approximate.", "A shell's centre is the mean energy of the middle 80% of its filled states, over all its element's atoms, and its marks are the means around their 10% and 90% points. Its count includes its share of the bonds, so a formally empty shell has one too.", "Energies are from the Fermi level, and states are counted down to −12 eV, or −17 for Hf 5d, Zr 4d, Sn 5s and Sn 5p. A shell may have gaps between its marks, so its centre is a mean and needn't be a level. Weight in a distant band can pull a mark far out, and the centre too.", "Densities of states are of both spins, and are converged to about 5%, except beside narrow peaks and in dips. Those at the Fermi level are averaged over about 0.1 eV, so beside a steep edge they take in its tail.", "The rest of the states lies in shells that aren't named, such as most elements' outer s, or in no orbital, as between the atoms. Most metals' empty p shells aren't projected on, so their neighbours' counts and shares take in part of that weight.", "These states are calculated without spin–orbit coupling, which would split Hf 5d and Sn 5p.", "The remaining notes are on the crystal's structure and ground state.", "r²SCAN puts the magnetic metals Cr, Fe and Co too low in energy beside many of their compounds, so one that has been made can seem unstable, most of all where that element is among its competing phases.", "r²SCAN can give a metal moments that are too large, or that the real one lacks, and can choose the wrong order."], "caution": "The crystal's structure or ground state is in some doubt; see the notes after the results.", "values": {"filled_shells": {"Hf 5d": {"electrons_per_atom": 3.0, "centre_eV": -1.67, "lower_mark_eV": -3.8, "upper_mark_eV": -0.3}, "Zr 4d": {"electrons_per_atom": 3.1, "centre_eV": -1.55, "lower_mark_eV": -4.4, "upper_mark_eV": -0.3}, "Fe 3d": {"electrons_per_atom": 6.8, "centre_eV": -2.15, "lower_mark_eV": -3.2, "upper_mark_eV": -0.8}, "Sn 5s": {"electrons_per_atom": 1.3, "centre_eV": -7.9, "lower_mark_eV": -9.0, "upper_mark_eV": -4.8}, "Sn 5p": {"electrons_per_atom": 3.0, "centre_eV": -2.71, "lower_mark_eV": -4.6, "upper_mark_eV": -1.0}}, "states_at_the_fermi_level_per_eV_per_atom": 0.76, "mean_states_per_eV_per_atom_in_ranges_from_the_fermi_level": {"−1.5 to 0 eV": 1.06, "−0.3 to 0 eV": 0.96, "0 to 0.3 eV": 0.76, "0 to 1.5 eV": 0.69}, "shares_at_the_fermi_level_percent": {"Zr 4d": 42, "Hf 5d": 33, "Fe 3d": 11, "Sn 5p": 5, "the rest": 8}, "states_at_the_fermi_level_per_eV_per_atom_of_its_element": {"Hf 5d": 0.75, "Zr 4d": 0.96, "Fe 3d": 0.72, "Sn 5s": 0.008, "Sn 5p": 0.19}}, "structure": {"cell": {"a": 7.891, "c": 3.537}, "sites": [["Hf", "3f", 0.2393, 0, 0], ["Zr", "3g", 0.6069, 0, 0.5], ["Fe", "1b", 0, 0, 0.5], ["Sn", "2c", "1/3", "2/3", 0]], "relaxed_in": "r²SCAN", "starting_structure": "a calculated one from the Open Quantum Materials Database"}, "ground_state": {"method": "r²SCAN", "program": "our DFT code", "energy_above_hull_meV_per_atom": 25, "magnetic_order": "antiferromagnetic"}, "notes_on_the_results": {"notes": ["Within 1.5 eV of the Fermi level the density of states, per eV and atom and averaged over about 0.1 eV, is highest (1.27) at −1.45 eV. Within 1.5 eV of the Fermi level it is lowest (0.62) at +0.65 eV.", "The remaining notes are on the crystal's structure and ground state.", "In its magnetic order, a distortion strains the crystal by up to 0.5% and shifts atoms by up to 0.09 Å, which is averaged out in the structure that is given."]}, "run_times": {"this_property": ["Our DFT code, r²SCAN single point with density of states (18 atoms, 150 k-points, 855-point k-mesh for the density of states, spin-polarised): 3.6 min on 16 vCPUs (AMD EPYC)."]}}